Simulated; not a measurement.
{"material": "amorphous SiO₂/largely crystalline HfO₂ with an oxide layer of 50% In and 50% Sr", "family": "dipole layers between amorphous silica and largely crystalline hafnia", "design": {"dopant": "Sr", "codopant": "In", "share": 50}, "added_cations_1e14_per_cm2": {"In": 3.63, "Sr": 3.63}, "method": "Learned potentials made this structure. NEP89 quenched the two films, and PET-MAD relaxed them, and then, with every mass set to 25 u, melted the middle of the stack at 5000 K, held it at 3200 K for 4.5 ps, cooled it to 1400 K in 9 ps and then to 100 K, and relaxed it. r²SCAN at 500 eV (PAW, Γ point, dipole correction) then relaxed it for up to 12 steps, towards 0.12 eV/Å. Atoms tagged 0 stayed where the potentials put them, and those tagged 2 moved as one body. The undoped stacks' and crystalline oxides' values were calculated beforehand in the DFT code, with the same PAW files. A threshold shift is the vacuum step of a blank, which is the same stack with a layer of HfO₂, less this stack's.", "check_against_measurements": "This method missed its check: for six elements, differences between mean shifts were 0.32 V off, where 0.25 was allowed and predicting no change gives 0.44. That supports a large change's direction, and not its size. The other quantities are unchecked. No measured shift was compared for In. Measured with Sr alone, in other stacks: the most negative of five caps of unknown dose (Kirsch et al., Applied Physics Letters, 2008), whose shifts were 0.25 to 0.6 V in size (Sivasubramani et al., VLSI Symposium 2007).", "limits": "There is no silicon channel, gate metal or fixed charge, and the layer was put at the interface by hand. The potentials have no explicit long-range electrostatics. PET-MAD's energies favour large dipoles more than r²SCAN's do, so it probably exaggerates differences between layers. The slab's free faces can set its gap. The melt's height is fixed by an assumed volume for each oxide, which the added thickness mostly repeats.", "note": "This is one small glass. Its step scatters from glass to glass by 0.6 to 1.2 V, depending on the layer, so only the mean of many is a prediction. A state's shares are as the DFT code divides it among the atoms, and another division would give other shares.", "zero_of_the_shifts": "The blank only adds HfO₂ to HfO₂, which should shift nothing, yet its vacuum step lies 0.26 ± 0.05 V from that of the stack with no layer, for an unknown cause. So the zero of these shifts is unsure by about that much, and those from the blank were mostly more negative than the measured ones.", "threshold_shift_of_all_cells_V": {"mean": -0.814, "standard_error": 0.07, "cells": 127, "mean_from_the_stack_with_no_layer": -0.549}, "r2SCAN": {"vacuum_step_hafnia_less_silica_eV": -1.575, "slab_gap_eV": 2.467, "highest_filled_state_shares": {"O": 0.95, "Si": 0.04, "Hf": 0.0, "In": 0.0, "Sr": 0.01}, "lowest_empty_state_shares": {"O": 0.56, "Si": 0.03, "Hf": 0.06, "In": 0.34, "Sr": 0.02}, "threshold_shift_V": -0.331, "largest_force_left_eV_per_angstrom": 0.116, "dopants": {"In": {"effective_coordination_number": 3.74, "oxygen_bond_angstrom": 2.058, "share_of_its_oxygens_on_Si": 0.6, "share_of_its_oxygens_on_Hf": 0.33}, "Sr": {"effective_coordination_number": 4.67, "oxygen_bond_angstrom": 2.459, "share_of_its_oxygens_on_Si": 0.58, "share_of_its_oxygens_on_Hf": 0.58}}, "Si_O_Si_bridges": 41, "oxygens_on_one_Si": 14, "O_O_bonds": 0}, "structure_from_the_learned_potentials": {"cell_angstrom": [10.5, 10.5, 29.0], "elements": "O O O O O Si O Si O O O O Si O Si O Si O Si O O O O Si O Si Si Si O Si O O O Si O Si Si O Si Si O O Si O O Si O Si O O O O O O O Si Si O O O O Si O O O O O O Si O O Si O Hf O O O O Hf Hf O O Hf O O Hf O O Hf O Hf O O O O O Hf O Hf O O O O O O O Hf O O O Hf Hf Hf O O Hf O Hf Hf O O O Hf Hf Hf O O O O O O Hf Hf Hf O O Hf O O O O O O Hf O O O O In O In O Sr Sr O In Sr O In Sr O O", "tags": "000101110101011001100000000101101110000000101101110011000101111110111101122221211211221121212222121122221221211221121212221111222112111211111212111111111111111111", "positions_angstrom": [[1.98, 3.914, 7.817], [7.871, 2.614, 7.935], [5.545, 5.747, 6.439], [4.611, 7.942, 10.067], [4.013, 0.08, 5.859], [2.937, 9.976, 13.358], [2.7, 5.124, 11.982], [7.534, 6.582, 13.648], [9.98, 6.447, 5.057], [3.796, 3.296, 10.436], [4.756, 4.007, 8.206], [8.89, 1.42, 16.587], [0.583, 4.335, 8.546], [6.9, 9.017, 10.2], [3.307, 8.437, 10.868], [0.914, 9.46, 8.796], [7.845, 2.907, 6.32], [2.149, 2.593, 12.402], [1.936, 0.118, 9.37], [8.814, 4.104, 5.799], [8.344, 1.584, 5.484], [6.611, 7.559, 8.116], [1.002, 4.284, 5.403], [5.262, 9.753, 6.475], [1.362, 9.98, 6.283], [8.335, 0.04, 6.007], [10.143, 5.045, 5.898], [1.081, 1.437, 11.951], [5.351, 8.254, 5.851], [3.66, 3.705, 16.901], [1.539, 0.089, 12.766], [2.798, 0.661, 8.11], [6.336, 7.716, 13.694], [8.483, 1.623, 11.851], [2.668, 9.218, 14.762], [9.176, 7.733, 5.696], [5.084, 4.227, 6.637], [10.095, 8.07, 6.992], [2.203, 3.553, 6.229], [0.196, 9.522, 7.348], [6.27, 3.27, 6.069], [4.989, 9.603, 8.062], [3.332, 3.583, 11.937], [9.394, 0.018, 7.262], [8.53, 1.552, 10.234], [4.568, 4.563, 9.679], [2.123, 1.965, 5.924], [2.205, 5.815, 10.541], [7.939, 0.313, 12.584], [5.77, 5.14, 10.497], [6.756, 10.362, 6.346], [8.835, 9.25, 5.078], [2.057, 7.405, 10.818], [8.468, 6.266, 14.972], [10.26, 2.956, 8.719], [2.582, 0.539, 6.511], [6.294, 7.138, 6.569], [2.988, 9.897, 10.333], [7.734, 7.048, 5.888], [4.097, 0.564, 13.393], [8.525, 4.231, 10.004], [6.37, 3.602, 13.111], [6.395, 2.812, 14.521], [8.386, 7.151, 12.37], [1.195, 1.175, 10.344], [10.331, 5.324, 7.5], [3.375, 5.673, 9.474], [0.864, 5.14, 9.945], [8.733, 2.869, 9.278], [4.699, 3.511, 12.858], [3.7, 4.014, 5.821], [5.77, 8.622, 9.133], [5.216, 4.955, 19.859], [1.765, 7.425, 22.415], [5.262, 0.742, 23.943], [0.014, 1.056, 22.116], [5.261, 3.549, 23.881], [6.737, 0.109, 18.658], [8.765, 2.175, 22.41], [3.586, 9.541, 16.573], [1.839, 5.003, 19.728], [1.762, 0.743, 23.938], [3.525, 3.889, 19.887], [8.808, 10.17, 20.082], [5.266, 8.802, 23.889], [5.266, 7.426, 22.42], [7.346, 5.153, 18.094], [10.439, 10.393, 18.236], [3.515, 10.091, 23.514], [7.184, 2.537, 18.327], [0.016, 10.093, 23.512], [9.776, 9.182, 14.891], [3.514, 1.057, 22.123], [8.765, 5.99, 23.94], [5.26, 5.989, 23.943], [7.018, 8.834, 21.938], [1.678, 1.136, 18.62], [0.014, 6.309, 22.121], [8.746, 1.18, 18.643], [5.22, 8.139, 20.103], [1.763, 5.989, 23.936], [3.514, 6.31, 22.12], [1.761, 3.55, 23.876], [7.014, 6.31, 22.128], [3.151, 3.388, 15.428], [3.508, 3.579, 21.926], [0.012, 4.838, 23.505], [7.442, 7.843, 18.22], [0.014, 8.83, 21.935], [10.369, 5.15, 18.12], [0.057, 3.851, 19.806], [3.51, 4.839, 23.507], [5.263, 2.175, 22.414], [8.782, 2.462, 20.286], [8.792, 4.981, 20.192], [7.016, 10.092, 23.519], [5.242, 3.355, 17.026], [1.763, 2.174, 22.407], [7.135, 8.991, 19.776], [1.768, 8.8, 23.884], [8.763, 3.551, 23.879], [0.009, 3.58, 21.922], [1.59, 6.402, 18.089], [5.343, 1.509, 18.196], [10.494, 9.012, 19.781], [1.675, 10.215, 20.069], [7.012, 3.584, 21.928], [7.014, 1.06, 22.129], [8.766, 8.802, 23.892], [2.925, 8.078, 18.049], [3.807, 0.033, 18.644], [7.012, 4.84, 23.512], [7.021, 3.935, 19.784], [3.306, 8.945, 19.848], [8.83, 7.66, 20.336], [8.769, 0.743, 23.94], [8.808, 6.383, 18.714], [1.83, 2.473, 20.317], [5.162, 2.367, 20.138], [0.074, 2.4, 18.438], [1.899, 0.478, 16.675], [3.523, 8.833, 21.933], [1.696, 7.641, 20.239], [8.766, 7.429, 22.42], [4.717, 8.05, 16.128], [3.31, 5.154, 17.549], [4.844, 0.651, 16.37], [7.482, 2.88, 12.21], [10.411, 0.175, 16.037], [10.062, 1.86, 12.346], [7.247, 8.995, 12.265], [10.405, 7.693, 18.152], [7.784, 6.272, 10.126], [7.844, 3.628, 16.216], [6.749, 5.155, 13.382], [10.188, 7.355, 15.485], [3.82, 6.943, 14.289], [3.183, 2.657, 18.138], [4.532, 1.969, 14.763], [5.365, 6.61, 17.916], [3.542, 8.678, 12.468], [1.427, 6.542, 16.062]]}, "structure_after_r2SCAN": {"cell_angstrom": [10.5, 10.5, 29.0], "elements": "O O O O O Si O Si O O O O Si O Si O Si O Si O O O O Si O Si Si Si O Si O O O Si O Si Si O Si Si O O Si O O Si O Si O O O O O O O Si Si O O O O Si O O O O O O Si O O Si O Hf O O O O Hf Hf O O Hf O O Hf O O Hf O Hf O O O O O Hf O Hf O O O O O O O Hf O O O Hf Hf Hf O O Hf O Hf Hf O O O Hf Hf Hf O O O O O O Hf Hf Hf O O Hf O O O O O O Hf O O O O In O In O Sr Sr O In Sr O In Sr O O", "tags": "000101110101011001100000000101101110000000101101110011000101111110111101122221211211221121212222121122221221211221121212221111222112111211111212111111111111111111", "positions_angstrom": [[1.98, 3.914, 7.817], [7.871, 2.614, 7.935], [5.545, 5.747, 6.439], [4.589, 7.958, 10.08], [4.013, 0.08, 5.859], [2.882, 10.015, 13.398], [2.673, 5.12, 11.98], [7.436, 6.544, 13.687], [9.98, 6.447, 5.057], [3.786, 3.296, 10.449], [4.756, 4.007, 8.206], [8.601, 1.411, 16.759], [0.583, 4.335, 8.546], [6.885, 8.986, 10.227], [3.296, 8.467, 10.894], [0.914, 9.46, 8.796], [7.845, 2.907, 6.32], [2.09, 2.602, 12.395], [1.926, 0.128, 9.37], [8.814, 4.104, 5.799], [8.344, 1.584, 5.484], [6.611, 7.559, 8.116], [1.002, 4.284, 5.403], [5.262, 9.753, 6.475], [1.362, 9.98, 6.283], [8.335, 0.04, 6.007], [10.143, 5.045, 5.898], [1.034, 1.438, 11.944], [5.351, 8.254, 5.851], [3.384, 3.739, 17.032], [1.494, 0.088, 12.751], [2.798, 0.661, 8.11], [6.273, 7.719, 13.73], [8.438, 1.635, 11.865], [2.59, 9.252, 14.798], [9.176, 7.733, 5.696], [5.084, 4.227, 6.637], [10.095, 8.07, 6.992], [2.203, 3.553, 6.229], [0.196, 9.522, 7.348], [6.27, 3.27, 6.069], [4.989, 9.603, 8.062], [3.289, 3.577, 11.942], [9.394, 0.018, 7.262], [8.476, 1.58, 10.249], [4.562, 4.556, 9.685], [2.123, 1.965, 5.924], [2.204, 5.826, 10.546], [7.925, 0.294, 12.566], [5.758, 5.134, 10.514], [6.756, 10.362, 6.346], [8.835, 9.25, 5.078], [2.061, 7.413, 10.852], [8.321, 6.235, 15.037], [10.26, 2.956, 8.719], [2.582, 0.539, 6.511], [6.294, 7.138, 6.569], [2.974, 9.918, 10.343], [7.734, 7.048, 5.888], [4.017, 0.623, 13.492], [8.545, 4.224, 10.047], [6.277, 3.566, 13.193], [6.264, 2.816, 14.63], [8.309, 7.101, 12.42], [1.164, 1.177, 10.338], [10.331, 5.324, 7.5], [3.375, 5.676, 9.482], [0.865, 5.155, 9.937], [8.73, 2.877, 9.283], [4.618, 3.485, 12.907], [3.7, 4.014, 5.821], [5.76, 8.619, 9.139], [4.912, 5.004, 20.029], [1.456, 7.52, 22.584], [4.954, 0.837, 24.112], [-0.294, 1.151, 22.286], [4.952, 3.644, 24.05], [6.418, 0.162, 18.857], [8.457, 2.27, 22.579], [3.334, 9.561, 16.696], [1.541, 5.057, 19.893], [1.454, 0.838, 24.107], [3.223, 3.936, 20.039], [8.513, 10.227, 20.243], [4.957, 8.897, 24.058], [4.957, 7.521, 22.588], [7.055, 5.198, 18.252], [10.15, 10.429, 18.403], [3.207, 10.186, 23.683], [6.901, 2.582, 18.472], [-0.293, 10.188, 23.682], [9.603, 9.191, 14.987], [3.205, 1.152, 22.292], [8.456, 6.085, 24.109], [4.951, 6.084, 24.112], [6.71, 8.929, 22.107], [1.391, 1.17, 18.768], [-0.295, 6.404, 22.29], [8.438, 1.22, 18.819], [4.921, 8.193, 20.286], [1.454, 6.084, 24.105], [3.205, 6.404, 22.289], [1.452, 3.644, 24.044], [6.705, 6.405, 22.296], [2.924, 3.408, 15.542], [3.199, 3.674, 22.094], [-0.297, 4.933, 23.674], [7.139, 7.897, 18.408], [-0.295, 8.924, 22.104], [10.068, 5.188, 18.297], [-0.246, 3.902, 19.969], [3.202, 4.934, 23.676], [4.954, 2.27, 22.583], [8.474, 2.529, 20.449], [8.481, 5.047, 20.366], [6.707, 10.187, 23.688], [4.969, 3.399, 17.16], [1.454, 2.269, 22.576], [6.831, 9.047, 19.951], [1.459, 8.895, 24.053], [8.454, 3.646, 24.048], [-0.3, 3.675, 22.091], [1.305, 6.436, 18.245], [5.044, 1.559, 18.349], [10.202, 9.063, 19.95], [1.382, 10.274, 20.226], [6.704, 3.678, 22.097], [6.706, 1.155, 22.298], [8.457, 8.896, 24.061], [2.65, 8.12, 18.198], [3.524, 0.087, 18.808], [6.704, 4.935, 23.681], [6.717, 3.984, 19.936], [3.012, 9.004, 20.004], [8.531, 7.725, 20.504], [8.46, 0.838, 24.109], [8.51, 6.438, 18.887], [1.539, 2.529, 20.467], [4.858, 2.433, 20.283], [-0.224, 2.44, 18.611], [1.62, 0.444, 16.826], [3.214, 8.928, 22.102], [1.403, 7.718, 20.412], [8.457, 7.524, 22.589], [4.518, 8.098, 16.288], [3.023, 5.166, 17.722], [4.574, 0.686, 16.518], [7.414, 2.854, 12.307], [10.121, 0.173, 16.212], [10.019, 1.871, 12.341], [7.244, 8.969, 12.288], [10.124, 7.733, 18.325], [7.78, 6.268, 10.115], [7.659, 3.666, 16.373], [6.616, 5.136, 13.454], [9.983, 7.362, 15.589], [3.918, 7.045, 14.3], [2.895, 2.686, 18.263], [4.37, 2.025, 14.904], [5.067, 6.65, 18.108], [3.538, 8.742, 12.494], [1.166, 6.524, 16.242]]}, "run_times": ["melt and quench of 2 cells with the learned potential PET-MAD, 64 runs (162 atoms): 3,182 to 5,678 s each on 4 vCPUs (AMD EPYC, Intel Xeon).", "r²SCAN relaxation, 128 runs (162 atoms): 132 to 921 s each on 16 vCPUs (AMD EPYC, Intel Xeon).", "HSE06 single point, 4 runs (162 atoms): 503 to 770 s each on 16 vCPUs (AMD EPYC)."]}